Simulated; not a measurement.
{"material": "amorphous Y₀.₉La₀.₁O₁.₂₉N₀.₁₄ on SiGe", "family": "amorphous insulators on silicon, germanium and other cubic channels", "design": {"channel": "SiGe", "host": "Y", "guest": "La", "share": 0.1, "nitrogen": 0.1}, "what": "one periodic stack of amorphous Y₀.₉La₀.₁O₁.₂₉N₀.₁₄ and SiGe(001), with two interfaces", "formula": "La5Y43Ge44N8O76Si44", "method": "A stack is periodic, with two abrupt interfaces on SiGe(001), and has no native oxide, interlayer, hydrogen or fixed charge. The insulator has just enough extra anions to take the electrons of the faces' cut bonds. The channel is an unstrained, ordered cell of eight atoms, and not a random alloy. The insulator was melted and quenched between the faces by the learned potential PET-MAD, with every mass set to 25 u, under restraints that keep the channel whole, its back bonds free of anions, the anions apart and the film unpolarised. Then r²SCAN relaxed it for up to about eight steps at one k-point, with the channel's inner planes held, and lined up the two sides by the potentials at their atoms. The insulator's edges are medians over 6 cells of the glass alone, which PET-MAD quenched and r²SCAN relaxed. They are from PBE0 with 1/ε∞ of exact exchange, in one snapshot of PET-MAD's zero-point and 300 K vibrations. The channel's edges are HSE06's at r²SCAN's lattice, with the valence edge raised as spin–orbit coupling raises r²SCAN's. The code is our DFT code, but for the channel's lattice and spin–orbit shift and the glass's ε∞, which are VASP's.", "check_against_measurements": {"summary": "This method failed its check, against internal photoemission from one group on 12 channels and photoemission from seven groups on silicon. Between channels, a change in the insulator's conduction edge over the channel's valence edge was 0.68 eV off (root mean square), where 0.5 was allowed and predicting no change gives 0.70. A change of insulator was 0.69 eV off for electrons, against 0.64, and 0.87 for holes, against 0.92. Without silica, both were about twice as far off as predicting no change. Against internal photoemission, the conduction edges of insulators other than silica lay 0.5 eV too low on silicon, on average, and 0.5 eV too high on germanium. Barriers for holes were 0.7 eV too high on average, and Al₂O₃'s and HfO₂'s on silicon 0.9 to 2.3 eV too high. Nine of the alloy channels weren't compared, SiGe among them. The channel's gap, which the barrier for electrons subtracts, is unchecked, as are the density, the permittivity and the bonds.", "properties": {}}, "caveats": ["The potential feels no long-range field, and it sets where the ions near the interface end up, and so the interface's dipole. Melting eight pairs again in r²SCAN moved their mean barriers by up to 0.7 eV, and the standard errors leave that out.", "A stack has a gap if r²SCAN gives it over 0.3 eV at its one k-point. The others are averaged in, and the mean is unsound if they are the majority.", "By our own rule, a cell is partly crystallised if its cations' strongest Bragg peak is over half a perfect crystal's. Glassy ones have 0.15 to 0.4 of it, and some lie between.", "The hybrid's gaps of these glasses can miss those of real films by about 2 eV either way. Silica's is 9.9 eV against a measured 8.9 (Afanas'ev and Stesmans, 2000)."], "this_stack": {"electron_barrier_ev": 1.932, "hole_barrier_ev": 1.506, "r2scan_gap_at_one_k_point_ev": 0.827}, "mean_of_all_stacks": {"electron_barrier_ev": 1.751, "hole_barrier_ev": 1.691, "percent_with_a_gap": 80.0}, "partly_crystallised": false, "strongest_bragg_peak_of_the_cations": 0.496, "mean_atom_of_the_channel_faces": {"bonds_to_insulator_anions": 2.0, "bonds_to_insulator_cations": 0.0, "bonds_along_the_face": 0.0, "share_with_under_four_bonds": 0.062}, "largest_force_left_ev_angstrom": 1.314, "quench_ps": 13.8, "structure_from_learned_potential": {"lattice_angstrom": [[11.106, 0.0, 0.0], [0.0, 11.106, 0.0], [0.0, 0.0, 32.709]], "sites_fractional": [["Si", 0.9617, 0.9734, 0.4255], ["Ge", 0.275, 0.2608, 0.4226], ["Si", 0.9971, 0.4755, 0.4234], ["Ge", 0.2718, 0.7735, 0.4254], ["Si", 0.4931, 0.97, 0.4296], ["Ge", 0.764, 0.2622, 0.4256], ["Si", 0.4689, 0.4853, 0.4338], ["Ge", 0.7622, 0.7537, 0.4273], ["Si", 0.1269, 0.3672, 0.3804], ["Ge", 0.3973, 0.1185, 0.3847], ["Si", 0.1207, 0.8829, 0.385], ["Ge", 0.3822, 0.6229, 0.3842], ["Si", 0.6162, 0.3828, 0.3876], ["Ge", 0.8732, 0.1198, 0.3803], ["Si", 0.622, 0.8657, 0.383], ["Ge", 0.8884, 0.6264, 0.384], ["Si", 0.0016, 0.2449, 0.3392], ["Ge", 0.2501, 0.006, 0.342], ["Si", 0.0081, 0.7527, 0.3407], ["Ge", 0.2473, 0.503, 0.3404], ["Si", 0.5082, 0.2531, 0.3414], ["Ge", 0.7406, 0.9977, 0.3396], ["Si", 0.5023, 0.7465, 0.34], ["Ge", 0.7471, 0.5035, 0.3426], ["Si", 0.1223, 0.125, 0.2971], ["Ge", 0.3778, 0.375, 0.2971], ["Si", 0.1223, 0.625, 0.2971], ["Ge", 0.3778, 0.875, 0.2971], ["Si", 0.6223, 0.125, 0.2971], ["Ge", 0.8778, 0.375, 0.2971], ["Si", 0.6223, 0.625, 0.2971], ["Ge", 0.8778, 0.875, 0.2971], ["Si", 0.0027, 0.0, 0.2547], ["Ge", 0.2472, 0.25, 0.2547], ["Si", 0.0027, 0.5, 0.2547], ["Ge", 0.2472, 0.75, 0.2547], ["Si", 0.5027, 0.0, 0.2547], ["Ge", 0.7472, 0.25, 0.2547], ["Si", 0.5027, 0.5, 0.2547], ["Ge", 0.7472, 0.75, 0.2547], ["Si", 0.1223, 0.375, 0.2122], ["Ge", 0.3778, 0.125, 0.2122], ["Si", 0.1223, 0.875, 0.2122], ["Ge", 0.3778, 0.625, 0.2122], ["Si", 0.6223, 0.375, 0.2122], ["Ge", 0.8778, 0.125, 0.2122], ["Si", 0.6223, 0.875, 0.2122], ["Ge", 0.8778, 0.625, 0.2122], ["Si", 0.0027, 0.25, 0.1698], ["Ge", 0.2472, 0.0, 0.1698], ["Si", 0.0027, 0.75, 0.1698], ["Ge", 0.2472, 0.5, 0.1698], ["Si", 0.5027, 0.25, 0.1698], ["Ge", 0.7472, 0.0, 0.1698], ["Si", 0.5027, 0.75, 0.1698], ["Ge", 0.7472, 0.5, 0.1698], ["Si", 0.1223, 0.125, 0.1273], ["Ge", 0.3778, 0.375, 0.1273], ["Si", 0.1223, 0.625, 0.1273], ["Ge", 0.3778, 0.875, 0.1273], ["Si", 0.6223, 0.125, 0.1273], ["Ge", 0.8778, 0.375, 0.1273], ["Si", 0.6223, 0.625, 0.1273], ["Ge", 0.8778, 0.875, 0.1273], ["Si", 0.0002, 0.0006, 0.0851], ["Ge", 0.2491, 0.2501, 0.0848], ["Si", 0.0004, 0.5016, 0.0851], ["Ge", 0.2453, 0.7541, 0.0822], ["Si", 0.5043, 0.997, 0.084], ["Ge", 0.751, 0.25, 0.0868], ["Si", 0.494, 0.5103, 0.0844], ["Ge", 0.753, 0.7474, 0.0844], ["Si", 0.1261, 0.383, 0.044], ["Ge", 0.3788, 0.1235, 0.0421], ["Si", 0.1028, 0.8697, 0.0404], ["Ge", 0.3871, 0.6464, 0.0363], ["Si", 0.6207, 0.3777, 0.0495], ["Ge", 0.8909, 0.1385, 0.0433], ["Si", 0.6309, 0.8732, 0.042], ["Ge", 0.8856, 0.6274, 0.04], ["Si", 0.0316, 0.2468, 0.9997], ["Ge", 0.2262, 0.0074, 0.0035], ["Si", 0.0115, 0.7281, 0.9906], ["Ge", 0.2315, 0.5279, 0.0017], ["Si", 0.5268, 0.2422, 0.0065], ["Ge", 0.7422, 0.0281, 0.0047], ["Si", 0.5519, 0.7397, 0.9921], ["Ge", 0.7345, 0.5059, 0.0055], ["N", 0.5157, 0.7695, 0.8039], ["O", 0.0575, 0.5099, 0.8825], ["La", 0.3977, 0.9011, 0.9058], ["O", 0.2072, 0.0859, 0.7055], ["Y", 0.7305, 0.491, 0.6046], ["Y", 0.6301, 0.1361, 0.9168], ["Y", 0.4853, 0.7747, 0.7323], ["O", 0.6248, 0.1407, 0.9895], ["O", 0.4266, 0.1482, 0.6229], ["O", 0.95, 0.8843, 0.7059], ["Y", 0.7689, 0.8532, 0.9081], ["Y", 0.5925, 0.186, 0.7362], ["N", 0.0554, 0.2375, 0.6384], ["Y", 0.1265, 0.9919, 0.8449], ["Y", 0.5776, 0.4484, 0.921], ["O", 0.6637, 0.7802, 0.6911], ["Y", 0.6288, 0.6354, 0.8422], ["Y", 0.9513, 0.1115, 0.9177], ["O", 0.0945, 0.8013, 0.8178], ["Y", 0.6957, 0.3206, 0.8293], ["O", 0.2717, 0.5538, 0.825], ["Y", 0.1297, 0.8123, 0.5943], ["Y", 0.8033, 0.8842, 0.5829], ["N", 0.4605, 0.9918, 0.7436], ["Y", 0.1835, 0.2954, 0.6975], ["Y", 0.0209, 0.7038, 0.5004], ["O", 0.1837, 0.9801, 0.6278], ["N", 0.7475, 0.231, 0.4782], ["O", 0.7715, 0.2864, 0.6163], ["Y", 0.9266, 0.2061, 0.5815], ["Y", 0.324, 0.6009, 0.52], ["O", 0.3917, 0.2681, 0.7233], ["O", 0.565, 0.0137, 0.4696], ["O", 0.299, 0.3447, 0.8856], ["O", 0.2141, 0.1978, 0.4679], ["O", 0.8801, 0.3908, 0.4341], ["O", 0.9866, 0.059, 0.4652], ["Y", 0.0197, 0.0391, 0.6646], ["La", 0.3807, 0.4382, 0.7775], ["O", 0.9414, 0.7637, 0.9496], ["O", 0.5581, 0.5399, 0.6307], ["O", 0.9134, 0.5053, 0.6375], ["Y", 0.0889, 0.8503, 0.7523], ["O", 0.9658, 0.3741, 0.5466], ["Y", 0.2999, 0.0968, 0.7656], ["O", 0.2765, 0.7736, 0.7486], ["O", 0.4178, 0.116, 0.9165], ["O", 0.9555, 0.8149, 0.6201], ["O", 0.1355, 0.1456, 0.9832], ["O", 0.5596, 0.8147, 0.9502], ["O", 0.2948, 0.9954, 0.5477], ["O", 0.852, 0.5322, 0.7198], ["O", 0.7581, 0.4365, 0.9577], ["O", 0.3778, 0.8877, 0.4468], ["O", 0.7469, 0.303, 0.7639], ["Y", 0.8709, 0.3249, 0.6778], ["Y", 0.1313, 0.3378, 0.5083], ["Y", 0.9429, 0.6842, 0.6724], ["O", 0.2004, 0.4655, 0.7397], ["Y", 0.1271, 0.3309, 0.847], ["O", 0.1334, 0.6614, 0.6442], ["Y", 0.564, 0.7403, 0.6325], ["O", 0.0372, 0.8753, 0.5347], ["La", 0.0052, 0.4997, 0.7654], ["O", 0.249, 0.7509, 0.8846], ["O", 0.2652, 0.2603, 0.8054], ["O", 0.6429, 0.3485, 0.6913], ["O", 0.9783, 0.2921, 0.9565], ["O", 0.8782, 0.1364, 0.7041], ["O", 0.6235, 0.975, 0.879], ["Y", 0.2937, 0.2525, 0.9419], ["O", 0.105, 0.1674, 0.5457], ["O", 0.6049, 0.0744, 0.68], ["Y", 0.6691, 0.4906, 0.7359], ["O", 0.8459, 0.6187, 0.5013], ["O", 0.0598, 0.4993, 0.4682], ["N", 0.8685, 0.8681, 0.4459], ["O", 0.218, 0.7188, 0.4733], ["O", 0.7208, 0.6937, 0.5896], ["La", 0.1112, 0.4822, 0.6049], ["O", 0.5974, 0.9281, 0.6001], ["Y", 0.3953, 0.0102, 0.6753], ["O", 0.0614, 0.6676, 0.7265], ["Y", 0.0077, 0.7247, 0.8759], ["O", 0.1136, 0.166, 0.884], ["N", 0.4584, 0.5556, 0.7195], ["O", 0.1225, 0.6353, 0.9811], ["Y", 0.2473, 0.6202, 0.6994], ["N", 0.8113, 0.7149, 0.8649], ["O", 0.5629, 0.2869, 0.8815], ["Y", 0.2465, 0.1325, 0.5948], ["O", 0.809, 0.222, 0.8925], ["O", 0.481, 0.3128, 0.9661], ["O", 0.8008, 0.0728, 0.5538], ["O", 0.2692, 0.9434, 0.958], ["O", 0.6829, 0.4721, 0.5424], ["O", 0.9642, 0.9382, 0.8864], ["Y", 0.9085, 0.1741, 0.7678], ["O", 0.1454, 0.6495, 0.5524], ["Y", 0.461, 0.4137, 0.6691], ["Y", 0.4002, 0.1925, 0.8526], ["Y", 0.885, 0.4156, 0.9055], ["O", 0.4073, 0.8133, 0.6681], ["O", 0.4953, 0.5607, 0.4753], ["O", 0.6192, 0.6092, 0.9844], ["Y", 0.6469, 0.1197, 0.619], ["O", 0.2624, 0.4381, 0.6567], ["O", 0.7225, 0.4676, 0.8752], ["O", 0.9453, 0.3242, 0.8206], ["O", 0.4827, 0.5865, 0.8897], ["Y", 0.7713, 0.0292, 0.4899], ["O", 0.604, 0.4798, 0.7997], ["O", 0.2734, 0.4551, 0.9562], ["Y", 0.3091, 0.7543, 0.8163], ["O", 0.8252, 0.0227, 0.6347], ["N", 0.3327, 0.9923, 0.8353], ["O", 0.7297, 0.038, 0.766], ["Y", 0.7588, 0.959, 0.702], ["O", 0.2538, 0.4278, 0.5458], ["O", 0.7898, 0.0187, 0.9524], ["O", 0.4601, 0.7186, 0.5472], ["O", 0.0082, 0.321, 0.7303], ["O", 0.6953, 0.86, 0.5221], ["O", 0.0787, 0.0455, 0.7837], ["La", 0.4907, 0.9222, 0.537], ["Y", 0.1459, 0.0226, 0.5046], ["Y", 0.823, 0.4153, 0.5028], ["O", 0.3608, 0.3877, 0.4448], ["Y", 0.6592, 0.6612, 0.5223], ["O", 0.5378, 0.1899, 0.8044], ["Y", 0.5661, 0.9692, 0.8054], ["Y", 0.2793, 0.5547, 0.8926]]}, "structure_after_r2scan": {"lattice_angstrom": [[11.106, 0.0, 0.0], [0.0, 11.106, 0.0], [0.0, 0.0, 32.709]], "sites_fractional": [["Si", 0.9645, 0.977, 0.4247], ["Ge", 0.2768, 0.2552, 0.4216], ["Si", 0.9933, 0.4627, 0.4205], ["Ge", 0.2663, 0.7712, 0.4225], ["Si", 0.4822, 0.9679, 0.4307], ["Ge", 0.7573, 0.254, 0.4236], ["Si", 0.4668, 0.4824, 0.431], ["Ge", 0.7967, 0.74, 0.4285], ["Si", 0.1287, 0.3578, 0.3797], ["Ge", 0.3978, 0.1163, 0.3832], ["Si", 0.1202, 0.8842, 0.3842], ["Ge", 0.3776, 0.6201, 0.3831], ["Si", 0.615, 0.3775, 0.3872], ["Ge", 0.8701, 0.1158, 0.3794], ["Si", 0.6086, 0.8635, 0.3837], ["Ge", 0.899, 0.6153, 0.3799], ["Si", 0.9983, 0.2417, 0.3385], ["Ge", 0.2494, 0.0053, 0.3408], ["Si", 0.0089, 0.7555, 0.3394], ["Ge", 0.2444, 0.4986, 0.3397], ["Si", 0.5071, 0.2529, 0.3402], ["Ge", 0.7381, 0.9909, 0.3397], ["Si", 0.4978, 0.7419, 0.3391], ["Ge", 0.7437, 0.5002, 0.3418], ["Si", 0.1223, 0.125, 0.2971], ["Ge", 0.3778, 0.375, 0.2971], ["Si", 0.1223, 0.625, 0.2971], ["Ge", 0.3778, 0.875, 0.2971], ["Si", 0.6223, 0.125, 0.2971], ["Ge", 0.8778, 0.375, 0.2971], ["Si", 0.6223, 0.625, 0.2971], ["Ge", 0.8778, 0.875, 0.2971], ["Si", 0.0027, 0.0, 0.2547], ["Ge", 0.2472, 0.25, 0.2547], ["Si", 0.0027, 0.5, 0.2547], ["Ge", 0.2472, 0.75, 0.2547], ["Si", 0.5027, 0.0, 0.2547], ["Ge", 0.7472, 0.25, 0.2547], ["Si", 0.5027, 0.5, 0.2547], ["Ge", 0.7472, 0.75, 0.2547], ["Si", 0.1223, 0.375, 0.2122], ["Ge", 0.3778, 0.125, 0.2122], ["Si", 0.1223, 0.875, 0.2122], ["Ge", 0.3778, 0.625, 0.2122], ["Si", 0.6223, 0.375, 0.2122], ["Ge", 0.8778, 0.125, 0.2122], ["Si", 0.6223, 0.875, 0.2122], ["Ge", 0.8778, 0.625, 0.2122], ["Si", 0.0027, 0.25, 0.1698], ["Ge", 0.2472, 0.0, 0.1698], ["Si", 0.0027, 0.75, 0.1698], ["Ge", 0.2472, 0.5, 0.1698], ["Si", 0.5027, 0.25, 0.1698], ["Ge", 0.7472, 0.0, 0.1698], ["Si", 0.5027, 0.75, 0.1698], ["Ge", 0.7472, 0.5, 0.1698], ["Si", 0.1223, 0.125, 0.1273], ["Ge", 0.3778, 0.375, 0.1273], ["Si", 0.1223, 0.625, 0.1273], ["Ge", 0.3778, 0.875, 0.1273], ["Si", 0.6223, 0.125, 0.1273], ["Ge", 0.8778, 0.375, 0.1273], ["Si", 0.6223, 0.625, 0.1273], ["Ge", 0.8778, 0.875, 0.1273], ["Si", 0.0005, 0.9994, 0.0844], ["Ge", 0.2493, 0.2496, 0.0847], ["Si", 0.9983, 0.5038, 0.0853], ["Ge", 0.2454, 0.7522, 0.0823], ["Si", 0.5027, 0.9986, 0.0838], ["Ge", 0.75, 0.2505, 0.0865], ["Si", 0.4951, 0.5067, 0.0847], ["Ge", 0.7529, 0.7486, 0.084], ["Si", 0.1231, 0.3824, 0.0452], ["Ge", 0.3776, 0.1238, 0.0404], ["Si", 0.1057, 0.8679, 0.0391], ["Ge", 0.3825, 0.6367, 0.0376], ["Si", 0.6195, 0.3755, 0.0477], ["Ge", 0.8879, 0.1372, 0.0429], ["Si", 0.6281, 0.8735, 0.0419], ["Ge", 0.8841, 0.6274, 0.0386], ["Si", 0.0264, 0.2506, 0.0008], ["Ge", 0.2216, 0.011, 0.0012], ["Si", 0.0172, 0.7251, 0.9894], ["Ge", 0.2313, 0.517, 0.0009], ["Si", 0.5272, 0.2383, 0.0041], ["Ge", 0.7429, 0.025, 0.0035], ["Si", 0.5387, 0.7358, 0.996], ["Ge", 0.7303, 0.5079, 0.0042], ["N", 0.5184, 0.759, 0.8024], ["O", 0.0606, 0.5014, 0.8824], ["La", 0.3903, 0.8979, 0.9047], ["O", 0.2191, 0.0784, 0.7002], ["Y", 0.7372, 0.4809, 0.6001], ["Y", 0.6366, 0.1252, 0.9144], ["Y", 0.4876, 0.7646, 0.732], ["O", 0.6267, 0.1375, 0.9876], ["O", 0.4299, 0.1244, 0.6168], ["O", 0.9557, 0.8739, 0.7024], ["Y", 0.7925, 0.8563, 0.9011], ["Y", 0.5993, 0.1759, 0.7339], ["N", 0.0654, 0.2299, 0.6332], ["Y", 0.1271, 0.99, 0.8413], ["Y", 0.5779, 0.4351, 0.9176], ["O", 0.6691, 0.768, 0.69], ["Y", 0.6357, 0.6279, 0.841], ["Y", 0.962, 0.1112, 0.9191], ["O", 0.101, 0.7963, 0.8166], ["Y", 0.699, 0.3127, 0.8267], ["O", 0.2661, 0.5385, 0.8243], ["Y", 0.1222, 0.7999, 0.5914], ["Y", 0.7987, 0.8735, 0.5808], ["N", 0.4652, 0.982, 0.741], ["Y", 0.1929, 0.2855, 0.6934], ["Y", 0.018, 0.7042, 0.496], ["O", 0.17, 0.9672, 0.6235], ["N", 0.7482, 0.2285, 0.4769], ["O", 0.7731, 0.278, 0.6135], ["Y", 0.9265, 0.1948, 0.5792], ["Y", 0.3152, 0.5962, 0.516], ["O", 0.3993, 0.2607, 0.7203], ["O", 0.5541, 0.0123, 0.4704], ["O", 0.3107, 0.3365, 0.8842], ["O", 0.2185, 0.1905, 0.4668], ["O", 0.8687, 0.3874, 0.427], ["O", 0.988, 0.0617, 0.4642], ["Y", 0.0228, 0.0344, 0.6636], ["La", 0.3844, 0.43, 0.7753], ["O", 0.9545, 0.7605, 0.947], ["O", 0.5669, 0.526, 0.6276], ["O", 0.9168, 0.4954, 0.6331], ["Y", 0.0911, 0.8361, 0.7507], ["O", 0.9592, 0.3644, 0.543], ["Y", 0.3052, 0.0879, 0.762], ["O", 0.2795, 0.7593, 0.7478], ["O", 0.4273, 0.1074, 0.9136], ["O", 0.947, 0.7905, 0.615], ["O", 0.1283, 0.1493, 0.9845], ["O", 0.516, 0.8102, 0.9552], ["O", 0.2906, 0.9856, 0.5459], ["O", 0.856, 0.516, 0.7146], ["O", 0.7529, 0.4424, 0.9558], ["O", 0.3627, 0.8894, 0.4458], ["O", 0.7542, 0.2945, 0.7616], ["Y", 0.8697, 0.3199, 0.6759], ["Y", 0.1269, 0.327, 0.506], ["Y", 0.9451, 0.6711, 0.6699], ["O", 0.2084, 0.4542, 0.7355], ["Y", 0.1365, 0.3301, 0.8451], ["O", 0.136, 0.6512, 0.6406], ["Y", 0.5686, 0.7255, 0.6335], ["O", 0.0344, 0.8685, 0.5309], ["La", 0.0135, 0.4815, 0.7611], ["O", 0.249, 0.7386, 0.8841], ["O", 0.2703, 0.2505, 0.8034], ["O", 0.6482, 0.3397, 0.6896], ["O", 0.974, 0.2954, 0.9575], ["O", 0.8765, 0.129, 0.7009], ["O", 0.634, 0.9667, 0.8761], ["Y", 0.2918, 0.2347, 0.9386], ["O", 0.1046, 0.1591, 0.5431], ["O", 0.6106, 0.0638, 0.6774], ["Y", 0.6735, 0.4829, 0.734], ["O", 0.8231, 0.635, 0.483], ["O", 0.0397, 0.4882, 0.4674], ["N", 0.8792, 0.867, 0.4463], ["O", 0.2067, 0.7107, 0.4689], ["O", 0.7165, 0.6831, 0.5851], ["La", 0.1146, 0.4689, 0.6026], ["O", 0.6016, 0.9123, 0.6008], ["Y", 0.4067, 0.9976, 0.6729], ["O", 0.066, 0.6565, 0.7232], ["Y", 0.0218, 0.7082, 0.8736], ["O", 0.1221, 0.1655, 0.8842], ["N", 0.4654, 0.5468, 0.7169], ["O", 0.1273, 0.6306, 0.9812], ["Y", 0.2528, 0.613, 0.696], ["N", 0.8233, 0.7042, 0.8631], ["O", 0.5708, 0.2748, 0.8784], ["Y", 0.2409, 0.1221, 0.5942], ["O", 0.82, 0.2185, 0.8921], ["O", 0.4803, 0.3045, 0.9632], ["O", 0.7876, 0.0668, 0.5527], ["O", 0.247, 0.9739, 0.9508], ["O", 0.6926, 0.4742, 0.5369], ["O", 0.9676, 0.9427, 0.8834], ["Y", 0.9146, 0.166, 0.7645], ["O", 0.1369, 0.6422, 0.5469], ["Y", 0.4674, 0.4059, 0.6677], ["Y", 0.4058, 0.1828, 0.8499], ["Y", 0.8859, 0.4142, 0.9059], ["O", 0.4094, 0.7987, 0.6668], ["O", 0.4948, 0.559, 0.4722], ["O", 0.6188, 0.6158, 0.9852], ["Y", 0.6523, 0.1104, 0.6166], ["O", 0.2697, 0.4296, 0.6528], ["O", 0.725, 0.4588, 0.8727], ["O", 0.9644, 0.3159, 0.8135], ["O", 0.4863, 0.5757, 0.8866], ["Y", 0.7648, 0.0271, 0.4891], ["O", 0.6093, 0.4724, 0.7976], ["O", 0.2692, 0.4426, 0.9554], ["Y", 0.3118, 0.7457, 0.8156], ["O", 0.8336, 0.0133, 0.631], ["N", 0.3347, 0.9822, 0.8329], ["O", 0.7339, 0.0268, 0.7632], ["Y", 0.7643, 0.9486, 0.7002], ["O", 0.249, 0.4235, 0.5414], ["O", 0.7929, 0.0105, 0.9516], ["O", 0.4509, 0.7149, 0.5426], ["O", 0.0158, 0.3063, 0.7246], ["O", 0.6897, 0.8524, 0.519], ["O", 0.0831, 0.0343, 0.779], ["La", 0.4861, 0.9227, 0.5398], ["Y", 0.149, 0.0153, 0.5019], ["Y", 0.8238, 0.4102, 0.4966], ["O", 0.3584, 0.3865, 0.4424], ["Y", 0.6419, 0.6576, 0.5211], ["O", 0.5422, 0.1813, 0.8013], ["Y", 0.5693, 0.9594, 0.8032], ["Y", 0.2862, 0.5441, 0.8921]]}, "definitions": "The barrier for holes is the channel's valence edge less the insulator's, and that for electrons is the insulator's conduction edge less the channel's. By our own rule, the glass's valence edge passes over one filled level for every 20 anions, which in oxides usually puts it 0.2 to 0.7 eV under the highest, and with nitrogen can put it further. Its conduction edge passes over up to as many empty levels that are spread over fewer than ten atoms.", "run_times": ["r²SCAN and HSE06 on the channel's crystal in our DFT code (8 atoms): 40 s on 16 vCPUs (AMD EPYC).", "melt, quench and vibrations of the glass with PET-MAD, 6 runs (97 atoms): 1,808 to 3,232 s each on 4 vCPUs (AMD EPYC).", "r²SCAN relaxation of the glass in our DFT code, 6 runs (97 atoms): 162 to 322 s each on 16 vCPUs (AMD EPYC, Intel Xeon).", "levels of the glass in our DFT code, once with HSE06 and twice with dielectric-dependent PBE0, 6 runs (97 atoms): 227 to 491 s each on 16 vCPUs (AMD EPYC, Intel Xeon).", "melt and quench of the insulator on the channel with PET-MAD, 10 runs (220 atoms): 570 to 2,339 s each on 16 vCPUs (AMD EPYC, Intel Xeon).", "r²SCAN relaxation of the stack in our DFT code, 10 runs (220 atoms): 205 to 531 s each on 16 vCPUs (AMD EPYC, Intel Xeon)."]}